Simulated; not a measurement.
{"formula": "KBaHg4", "space_group": "Imm2", "property": "optical response and colour of a metal", "method": {"name": "r²SCAN", "program": "dft", "known_error": "In our tests on 21 metals, its reflectance near 633 nm missed the measured one by 4 percentage points in the median, but by 19 to 28 in copper, TiN and AuAl₂, and in an earlier test by 38 in VN."}, "notes": ["The spectrum is that of independent particles, without local fields or spin–orbit coupling. The free electrons' damping isn't calculated, but taken as 0.1 eV. The transitions between bands are smeared by 0.1 eV, and their lifetimes, which would smooth peaks and dips, are left out.", "A reflectance is a flat surface's at normal incidence, and the colour is that of its mirror reflection in daylight. They and ε are means over polarisations. The film is free-standing and has that mean ε, and the sunlight is AM1.5G. The sphere is far smaller than the wavelength, and a value for a range is a mean over photon energy. The dip is the lowest clear local minimum from 390 to 750 nm, and its place is only rough.", "The lowest plasmon is taken as the first energy at which ε₁ rises through zero with an ε₂ under 2, or under 5 if that zero is sharp. The strongest peak of energy loss can lie far higher."], "values": {"unscreened_plasma_energy_of_free_electrons_eV": 3.1, "least_unscreened_plasma_energy_over_polarisations_eV": 2.92, "polarisation_of_plasmon_and_onset": "none, as they are those of the mean ε", "lowest_plasmon_eV": 6.52, "interband_onset_eV": null, "reflectance_percent": {"450 nm": 45, "550 nm": 45, "633 nm": 47, "650 nm": 47}, "permittivity_at_633_nm": {"ε1": 0.02, "ε2": 14}, "dip_in_reflectance": {"wavelength_nm": 520, "reflectance_percent": 44}, "interband_ε2": {"0.5 eV": 77, "0.75 eV": 31, "1 eV": 19, "1.25 eV": 16, "1.5 eV": 12, "2 eV": 14, "3 eV": 9.7, "5 eV": 2.7}, "colour_CIELAB": {"L*": 73, "a*": 2, "b*": 1, "C*": 2}, "sunlight_absorbed_by_an_opaque_piece_percent": 46, "daylight_through_a_10_nm_film_percent": 34, "width_of_hyperbolic_range_eV": 0.0, "absorption_of_a_small_sphere_in_water_um2_per_um3": {"400 to 700 nm": 21, "700 to 1350 nm": 10}, "mean_interband_ε2_from_800_to_2500_nm": 26}, "structure": {"cell": {"a": 5.352, "b": 7.99, "c": 8.758}, "sites": [["K", "2a", 0, 0, 0], ["Ba", "2b", 0, 0.5, 0.088], ["Hg", "4d", 0, 0.1911, 0.3784], ["Hg", "4d", 0, 0.2996, 0.7098]], "relaxed_in": "r²SCAN", "starting_structure": "a calculated one from the Open Quantum Materials Database"}, "ground_state": {"method": "r²SCAN", "program": "dft", "energy_above_hull_meV_per_atom": 7, "magnetic_order": "none"}, "notes_on_the_results": {"notes": ["The free electrons' plasma energy is 3.10 eV (3.1 along a, 3.2 along b and 2.9 along c). The mean ε₁ first rises through zero at 1.56 eV, but with an ε₂ of 12 that is too damped to count as a plasmon. The lowest zero that is sharp, or has little loss, is the plasmon at 6.52 eV. By axis, the lowest plasmons are: 6.50 eV (a zero at 0.99 eV is too damped) along a, 6.58 eV (a zero at 2.06 eV is too damped) along b and 6.48 eV (a zero at 1.42 eV is too damped) along c.", "The mean ε₂ of the transitions between bands is already over 1 at 0.3 eV, the lowest energy that is looked at, so no onset is given. A clear window, in which it stays under 1 just above the plasmon, is looked for only where the plasmon lies under 5 eV.", "At 633 nm, by axis, ε is −4.0 + 18i along a, −0.59 + 5.6i along b and 4.7 + 18i along c. Depending on the polarisation, it reflects 57% along a, 35% along b and 48% along c, a contrast of 22 points.", "Between 0.5 and 5 eV, a small sphere of it in water absorbs with its most prominent peak at 4.62 eV, where its cross-section for each volume is 155 μm² per μm³ and ε is −2.8 + 2.2i for the polarisation that absorbs most. The sphere's plasmon needs ε₁ near −3.5 and a small ε₂.", "From 1.42 eV to 3.58 eV, ε₁ is negative for one polarisation and positive for another, and that is the widest of several such stretches. But to count as hyperbolic it has to be larger in size than ε₂ in both, and no such range is 0.05 eV wide. Within that stretch it comes nearest at 1.61 eV, where ε is 0.04 + 22i along a, −4.3 + 5.5i along b and 5.8 + 12i along c."]}, "run_times": {"this_property": ["r²SCAN single point with independent-particle optics (6 atoms, 360 k-points, 106 bands, k·p interpolation between the k-points): 3.9 min on 4 vCPUs (Intel Xeon)."]}}